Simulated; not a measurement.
{"material": "amorphous SiO₂/largely crystalline HfO₂ with an oxide layer of 50% Pb and 50% Sr", "family": "dipole layers between amorphous silica and largely crystalline hafnia", "design": {"dopant": "Sr", "codopant": "Pb", "share": 50}, "added_cations_1e14_per_cm2": {"Pb": 3.63, "Sr": 3.63}, "method": "Learned potentials made this structure. NEP89 quenched the two films, and PET-MAD relaxed them, and then, with every mass set to 25 u, melted the middle of the stack at 5000 K, held it at 3200 K for 4.5 ps, cooled it to 1400 K in 9 ps and then to 100 K, and relaxed it. r²SCAN at 500 eV (PAW, Γ point, dipole correction) then relaxed it for up to 12 steps, towards 0.12 eV/Å. Atoms tagged 0 stayed where the potentials put them, and those tagged 2 moved as one body. The undoped stacks' and crystalline oxides' values were calculated beforehand in the DFT code, with the same PAW files. A threshold shift is the vacuum step of a blank, which is the same stack with a layer of HfO₂, less this stack's.", "check_against_measurements": "This method missed its check: for six elements, differences between mean shifts were 0.32 V off, where 0.25 was allowed and predicting no change gives 0.44. That supports a large change's direction, and not its size. The other quantities are unchecked. No measured shift was compared for Pb. Measured with Sr alone, in other stacks: the most negative of five caps of unknown dose (Kirsch et al., Applied Physics Letters, 2008), whose shifts were 0.25 to 0.6 V in size (Sivasubramani et al., VLSI Symposium 2007).", "limits": "There is no silicon channel, gate metal or fixed charge, and the layer was put at the interface by hand. The potentials have no explicit long-range electrostatics. PET-MAD's energies favour large dipoles more than r²SCAN's do, so it probably exaggerates differences between layers. The slab's free faces can set its gap. The melt's height is fixed by an assumed volume for each oxide, which the added thickness mostly repeats.", "note": "This is one small glass. Its step scatters from glass to glass by 0.6 to 1.2 V, depending on the layer, so only the mean of many is a prediction. A state's shares are as the DFT code divides it among the atoms, and another division would give other shares.", "zero_of_the_shifts": "The blank only adds HfO₂ to HfO₂, which should shift nothing, yet its vacuum step lies 0.26 ± 0.05 V from that of the stack with no layer, for an unknown cause. So the zero of these shifts is unsure by about that much, and those from the blank were mostly more negative than the measured ones.", "threshold_shift_of_all_cells_V": {"mean": -1.064, "standard_error": 0.081, "cells": 126, "mean_from_the_stack_with_no_layer": -0.791}, "r2SCAN": {"vacuum_step_hafnia_less_silica_eV": -0.442, "slab_gap_eV": 3.001, "highest_filled_state_shares": {"Si": 0.01, "O": 0.78, "Hf": 0.02, "Sr": 0.02, "Pb": 0.18}, "lowest_empty_state_shares": {"Si": 0.02, "O": 0.37, "Hf": 0.01, "Sr": 0.09, "Pb": 0.52}, "threshold_shift_V": -0.977, "largest_force_left_eV_per_angstrom": 0.058, "dopants": {"Pb": {"effective_coordination_number": 2.87, "oxygen_bond_angstrom": 2.276, "share_of_its_oxygens_on_Si": 0.67, "share_of_its_oxygens_on_Hf": 0.33}, "Sr": {"effective_coordination_number": 4.87, "oxygen_bond_angstrom": 2.497, "share_of_its_oxygens_on_Si": 0.56, "share_of_its_oxygens_on_Hf": 0.56}}, "Si_O_Si_bridges": 43, "oxygens_on_one_Si": 11, "O_O_bonds": 0}, "structure_from_the_learned_potentials": {"cell_angstrom": [10.5, 10.5, 29.0], "elements": "Si O O Si Si Si Si O O Si Si O Si O O O O O O Si O O Si O O O O Si O Si O Si O O O O O O Si O O O Si O Si O Si Si O Si O Si Si O O Si O O O O O O O Si O Si O O O O O O O O O Hf Hf Hf O O O Hf O Hf O Hf O Hf Hf Hf O O O Hf O O Hf Hf O O Hf Hf O O O Hf O O Hf O O Hf O O O O O Hf Hf O O Hf O O Hf O O Hf Hf O O O O O O O O O O O Hf O O O Sr O Sr O O Pb Sr Pb O Pb Sr Pb O O O O", "tags": "0001100000110101011101100110010111110111010011111000110111100100101010101212122222122221221121121121212111221112112121221122122221112112112111221111111111111111", "positions_angstrom": [[0.76, 0.581, 5.731], [4.452, 4.374, 7.897], [8.65, 3.185, 6.62], [4.242, 3.626, 11.857], [9.63, 3.664, 10.282], [4.683, 7.5, 6.43], [5.706, 1.906, 5.824], [0.191, 9.733, 6.438], [2.17, 0.05, 5.078], [8.631, 1.666, 6.031], [6.198, 6.905, 10.4], [6.274, 8.41, 11.057], [9.533, 9.768, 7.58], [8.854, 5.45, 12.894], [4.379, 6.017, 5.818], [0.175, 4.474, 11.203], [1.183, 1.844, 6.656], [1.69, 0.639, 10.73], [4.688, 6.627, 10.004], [9.934, 3.216, 16.622], [5.341, 3.475, 5.559], [5.724, 10.206, 9.233], [7.305, 4.586, 12.316], [3.704, 10.429, 7.334], [3.813, 7.754, 7.786], [4.183, 10.183, 11.339], [0.156, 7.08, 12.023], [9.352, 4.511, 7.224], [2.787, 3.875, 5.92], [2.59, 5.4, 13.96], [4.206, 8.718, 5.44], [7.029, 3.609, 15.478], [10.259, 10.106, 9.027], [8.215, 3.636, 11.178], [6.043, 2.344, 15.747], [0.442, 1.952, 16.429], [7.197, 1.58, 5.281], [6.777, 0.254, 11.762], [3.193, 4.398, 8.956], [6.844, 6.049, 11.614], [8.646, 0.603, 7.273], [3.652, 4.091, 10.438], [1.56, 3.396, 6.868], [2.054, 3.38, 8.413], [3.331, 7.19, 9.232], [2.96, 5.061, 15.512], [10.428, 5.532, 12.44], [3.274, 0.988, 10.892], [2.541, 8.208, 10.137], [7.62, 7.162, 7.579], [9.89, 1.242, 5.038], [4.726, 0.668, 8.364], [5.738, 9.947, 10.85], [3.632, 2.1, 12.008], [8.622, 8.436, 7.576], [0.092, 0.53, 10.333], [7.197, 6.843, 9.122], [3.847, 1.467, 9.455], [5.842, 3.754, 11.86], [9.582, 4.357, 8.82], [0.354, 4.46, 6.589], [9.797, 10.396, 11.599], [4.675, 0.869, 5.104], [4.265, 4.461, 6.273], [2.299, 5.104, 20.08], [3.661, 10.243, 5.708], [2.479, 5.847, 8.922], [8.454, 5.859, 6.995], [2.92, 6.967, 13.732], [5.608, 1.663, 7.44], [10.004, 2.071, 10.177], [6.298, 7.531, 6.692], [9.986, 6.887, 18.321], [6.546, 1.582, 23.96], [4.616, 3.312, 18.181], [5.108, 1.58, 22.434], [8.671, 10.329, 19.8], [10.364, 5.076, 22.43], [6.221, 10.329, 22.147], [8.991, 5.075, 23.898], [3.695, 6.836, 21.955], [10.358, 1.58, 22.431], [7.31, 6.892, 18.174], [5.106, 8.582, 22.44], [3.693, 10.334, 21.952], [7.694, 10.329, 23.532], [8.953, 3.32, 21.947], [0.818, 8.618, 18.478], [7.696, 6.828, 23.532], [7.697, 3.325, 23.53], [10.455, 4.756, 16.612], [8.574, 3.022, 15.759], [3.735, 8.586, 23.912], [6.157, 5.144, 18.468], [7.124, 3.298, 18.44], [8.946, 6.83, 21.948], [3.392, 10.319, 19.82], [8.57, 3.327, 19.901], [1.294, 8.581, 23.959], [7.558, 5.158, 20.004], [2.444, 6.83, 23.537], [6.046, 1.599, 18.722], [6.23, 3.329, 22.139], [9.738, 3.054, 18.27], [4.742, 6.779, 18.264], [3.38, 3.376, 19.836], [0.98, 3.328, 22.139], [6.552, 5.076, 23.96], [0.83, 5.177, 18.56], [4.831, 1.666, 20.317], [1.895, 3.369, 18.265], [2.446, 3.328, 23.533], [8.743, 9.096, 14.657], [4.751, 10.452, 18.363], [0.973, 6.83, 22.146], [2.041, 6.778, 18.211], [0.971, 10.331, 22.146], [8.641, 6.926, 19.83], [2.442, 10.331, 23.536], [8.987, 8.58, 23.902], [2.299, 8.564, 19.956], [3.448, 6.82, 19.832], [3.737, 1.581, 23.908], [3.702, 3.327, 21.951], [0.82, 1.5, 18.595], [6.222, 6.831, 22.148], [1.3, 5.078, 23.959], [10.358, 8.581, 22.432], [5.113, 5.078, 22.435], [10.002, 10.313, 18.281], [0.849, 8.454, 16.422], [10.072, 8.599, 20.267], [8.943, 10.331, 21.945], [4.859, 5.043, 20.226], [7.25, 10.472, 18.125], [6.547, 8.579, 23.962], [1.003, 5.108, 13.599], [4.813, 8.565, 20.226], [1.294, 1.584, 23.961], [10.093, 1.565, 20.28], [6.002, 8.623, 18.417], [2.315, 1.593, 20.041], [3.74, 5.079, 23.904], [8.987, 1.575, 23.905], [8.571, 8.287, 12.335], [10.091, 5.006, 20.199], [8.843, 6.701, 16.145], [5.678, 8.65, 16.463], [6.728, 4.932, 16.382], [3.459, 2.96, 16.191], [3.446, 7.445, 16.184], [1.967, 8.448, 12.23], [7.521, 1.53, 20.158], [0.223, 10.05, 15.13], [6.925, 10.438, 15.671], [8.387, 1.47, 12.506], [7.104, 4.074, 13.892], [3.546, 4.446, 13.052], [2.016, 10.369, 18.217], [7.531, 8.647, 19.948]]}, "structure_after_r2SCAN": {"cell_angstrom": [10.5, 10.5, 29.0], "elements": "Si O O Si Si Si Si O O Si Si O Si O O O O O O Si O O Si O O O O Si O Si O Si O O O O O O Si O O O Si O Si O Si Si O Si O Si Si O O Si O O O O O O O Si O Si O O O O O O O O O Hf Hf Hf O O O Hf O Hf O Hf O Hf Hf Hf O O O Hf O O Hf Hf O O Hf Hf O O O Hf O O Hf O O Hf O O O O O Hf Hf O O Hf O O Hf O O Hf Hf O O O O O O O O O O O Hf O O O Sr O Sr O O Pb Sr Pb O Pb Sr Pb O O O O", "tags": "0001100000110101011101100110010111110111010011111000110111100100101010101212122222122221221121121121212111221112112121221122122221112112112111221111111111111111", "positions_angstrom": [[0.76, 0.581, 5.731], [4.452, 4.374, 7.897], [8.65, 3.185, 6.62], [4.248, 3.603, 11.774], [9.653, 3.586, 10.221], [4.683, 7.5, 6.43], [5.706, 1.906, 5.824], [0.191, 9.733, 6.438], [2.17, 0.05, 5.078], [8.631, 1.666, 6.031], [6.168, 6.867, 10.373], [6.208, 8.367, 11.03], [9.533, 9.768, 7.58], [8.856, 5.315, 12.821], [4.379, 6.017, 5.818], [0.198, 4.367, 11.148], [1.183, 1.844, 6.656], [1.706, 0.618, 10.702], [4.668, 6.562, 9.962], [10.118, 3.45, 16.175], [5.341, 3.475, 5.559], [5.732, 10.224, 9.246], [7.293, 4.488, 12.149], [3.704, 10.429, 7.334], [3.813, 7.754, 7.786], [4.181, 10.165, 11.346], [0.098, 7.004, 11.876], [9.352, 4.511, 7.224], [2.787, 3.875, 5.92], [2.638, 5.443, 13.766], [4.206, 8.718, 5.44], [7.153, 3.614, 15.264], [10.294, 10.052, 9.0], [8.226, 3.538, 11.062], [6.31, 2.306, 15.763], [0.702, 2.264, 15.963], [7.197, 1.58, 5.281], [6.781, 0.176, 11.814], [3.172, 4.418, 8.938], [6.864, 6.004, 11.552], [8.646, 0.603, 7.273], [3.517, 4.097, 10.44], [1.56, 3.396, 6.868], [2.054, 3.38, 8.413], [3.319, 7.182, 9.22], [2.944, 5.243, 15.343], [10.419, 5.464, 12.335], [3.281, 0.965, 10.88], [2.552, 8.215, 10.119], [7.62, 7.162, 7.579], [9.89, 1.242, 5.038], [4.726, 0.668, 8.364], [5.731, 9.922, 10.861], [3.651, 2.079, 11.984], [8.622, 8.436, 7.576], [0.123, 0.499, 10.284], [7.19, 6.848, 9.11], [3.847, 1.463, 9.448], [5.826, 3.743, 11.573], [9.582, 4.357, 8.82], [0.354, 4.46, 6.589], [9.812, 10.372, 11.531], [4.675, 0.869, 5.104], [4.265, 4.461, 6.273], [2.399, 5.327, 19.592], [3.661, 10.243, 5.708], [2.45, 5.862, 8.866], [8.454, 5.859, 6.995], [3.003, 6.962, 13.372], [5.608, 1.663, 7.44], [10.044, 2.017, 10.048], [6.298, 7.531, 6.692], [10.082, 7.111, 17.819], [6.653, 1.803, 23.45], [4.72, 3.59, 17.694], [5.215, 1.802, 21.924], [8.769, 10.526, 19.254], [10.471, 5.297, 21.92], [6.328, 10.551, 21.637], [9.098, 5.296, 23.388], [3.802, 7.057, 21.445], [10.465, 1.801, 21.921], [7.388, 7.079, 17.704], [5.213, 8.803, 21.93], [3.8, 10.555, 21.442], [7.801, 10.55, 23.022], [9.06, 3.542, 21.437], [0.954, 8.828, 18.02], [7.803, 7.049, 23.022], [7.804, 3.546, 23.02], [10.56, 5.0, 16.161], [8.754, 3.175, 15.354], [3.842, 8.807, 23.402], [6.227, 5.342, 18.035], [7.245, 3.543, 17.977], [9.054, 7.052, 21.437], [3.533, 10.57, 19.314], [8.664, 3.53, 19.408], [1.401, 8.802, 23.449], [7.654, 5.371, 19.548], [2.551, 7.052, 23.026], [6.18, 1.798, 18.07], [6.336, 3.55, 21.629], [9.878, 3.261, 17.802], [4.824, 6.971, 17.809], [3.513, 3.597, 19.358], [1.087, 3.549, 21.629], [6.659, 5.298, 23.45], [0.936, 5.429, 18.086], [4.955, 1.88, 19.75], [2.024, 3.596, 17.798], [2.552, 3.549, 23.023], [8.704, 9.018, 14.392], [4.851, 10.649, 17.809], [1.08, 7.051, 21.636], [2.133, 7.03, 17.764], [1.078, 10.552, 21.636], [8.741, 7.124, 19.335], [2.548, 10.553, 23.026], [9.094, 8.802, 23.392], [2.417, 8.808, 19.49], [3.537, 7.048, 19.359], [3.844, 1.802, 23.398], [3.809, 3.548, 21.441], [0.946, 1.725, 18.14], [6.328, 7.052, 21.638], [1.407, 5.299, 23.449], [10.465, 8.802, 21.922], [5.22, 5.299, 21.925], [10.106, 10.535, 17.676], [1.071, 8.669, 15.947], [10.18, 8.842, 19.743], [9.05, 10.552, 21.435], [4.958, 5.258, 19.759], [7.358, 10.582, 17.571], [6.654, 8.801, 23.452], [1.071, 5.096, 13.425], [4.924, 8.8, 19.724], [1.401, 1.805, 23.451], [10.194, 1.741, 19.772], [6.103, 8.811, 17.954], [2.42, 1.828, 19.566], [3.847, 5.3, 23.394], [9.094, 1.796, 23.395], [8.559, 8.277, 12.14], [10.187, 5.237, 19.695], [8.8, 6.804, 15.687], [5.703, 8.728, 15.996], [6.813, 5.046, 15.938], [3.356, 3.116, 15.864], [3.513, 7.656, 15.764], [1.845, 8.444, 12.169], [7.634, 1.708, 19.554], [0.028, 10.261, 15.02], [6.807, 10.445, 15.103], [8.455, 1.456, 12.476], [7.021, 3.806, 13.629], [3.659, 4.402, 13.036], [2.123, 10.598, 17.754], [7.636, 8.848, 19.468]]}, "run_times": ["melt and quench of 2 cells with the learned potential PET-MAD, 64 runs (160 atoms): 3,573 to 6,079 s each on 4 vCPUs (AMD EPYC, Intel Xeon).", "r²SCAN relaxation, 128 runs (160 atoms): 104 to 586 s each on 16 vCPUs (AMD EPYC, Intel Xeon).", "HSE06 single point, 4 runs (160 atoms): 405 to 635 s each on 16 vCPUs (AMD EPYC)."]}